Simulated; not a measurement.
{"film": "amorphous In–Ga–Zn oxide (In:Ga:Zn = 1:1:4)", "defect": "one H in an oxygen vacancy", "method": "Plane-wave PAW DFT in VASP 6.6.1, with the potentials In_d, Ga_d_GW, Zn, O and H, at 450 eV, in a periodic amorphous cell of about 72 metal atoms, made self-consistent at the one k-point (¼, ¼, ¼). Each run begins with a rough one in PBEsol, which in a charged cell gives a BRMIX warning, as it starts from neutral atoms. Every run is a single point at a structure that r²SCAN relaxed in our DFT code, in a cell that a learned potential had quenched. A defect's structure is a minimum from a search about one site. It needn't be the lowest there, nor its charge the stable one. The cell has one defect for about 100 O, and a uniform background cancels any charge. Its O are matched to the perfect film's by the least movement, which also names any vacant site, and a distance from the defect is from the nearest of that site and its H. r²SCAN and LAK are meta-GGAs, and HSE06 is a screened hybrid. A quadrupole coupling, as NMR sees it, is C_Q = eQV_zz/h, where V_zz is the largest principal value in size of the electric field gradient at the nucleus, with the atoms at rest and no spin. η is that tensor's asymmetry, from 0 to 1, and near 1 the sign of C_Q means little. Q is 2.85783 for ²H, −25.58 for ¹⁷O, 772 for ¹¹⁵In, 107 for ⁷¹Ga and 122 for ⁶⁷Zn, in mb (Pyykkö, Mol. Phys. 116, 1328, 2018), the last good to 8%. The cores are frozen, so their polarisation is left out. The atoms described are any H, any hydroxyl's O, the nearest metal to any H on metal and, where electrons are trapped, the nearby metal or pair of metals whose spheres gain most s electrons in r²SCAN. Beside an H, those must also match the metals that hold the electrons in our DFT code. If that leaves no O or no metal, the most changed one is added, which is that within 4 Å whose 1s level the defect moves most, up or down. In, Ga and Zn count as bonded to O within 2.65, 2.35 and 2.5 Å, and to H within 2.45, 2.2 and 2.25, and H to O within 1.3.", "film's_making": "The film is modelled by 6 cubic, periodic and stoichiometric cells of 156 atoms, with no surface and no hydrogen of their own. A learned potential cooled each from a melt, at 10 K/ps from 1,900 to 700 K, at no pressure. 2 more of this film's cells were dropped for beginning to crystallise. r²SCAN relaxed the cells to zero pressure, though a cube keeps a shear stress of about 1 GPa, and aged them: it put a vacancy (neutral, and +2) or a proton at each O, or a hydride beside each metal atom, relaxed, undid that and relaxed again, and kept any form that was over 0.04 eV lower with no O–O or metal–metal bond. A wider search can still find lower ones. A sputtered or ALD film isn't made so, and its structure may differ.", "known_errors": "Against PySCF's r²SCAN with all electrons in 11 small molecules, the gradients at In, Ga and Zn were on average 10 to 12% too small with the usual potentials, and 2 to 4% with semicore ones, which free the next s and p shells. With either they were about 4% too small at O, and 3% too large at H. In four cells of amorphous InGaZnO₄, semicore potentials raised In's by 10%, Ga's by 9% and Zn's by 4%. No value here is corrected for that. In five defects' cells with the usual potentials, a cutoff of 600 eV or four k-points moved an element's in r²SCAN by under 1% on average. No larger cell was tried, and no second code has repeated a film.", "lab_check": "Against seven measured couplings of Zn, Ga and O in crystalline oxides and hydroxides, r²SCAN's median miss was 20%, which misses our bar of 15%, LAK's 20% and HSE06's 18%. r²SCAN's were 20 to 26% too small at three Ga, 43% at the one Zn, and up to 17% too large at three O. With semicore potentials, which we tried afterwards, its median miss was 18%. We found none at In or H, or in a film.", "series": "Quadrupole couplings: single H atoms in oxygen vacancies in amorphous In–Ga–Zn oxide (In:Ga:Zn = 1:1:4)", "cell": {"name": "cell 2, site 146", "atoms_with_no_defect": "In12 Ga12 Zn48 O84", "side_Å": 12.43, "film's_density_g/cm³": 5.7}, "charge": "−1", "hydrogen_is": "H on metal", "metals_about_the_vacant_site_in_the_perfect_film": "InGaZn", "atoms_within_4_Å_of_the_defect_or_described_below,_by_their_numbers_in_this_cell,_xyz_in_Å": "the vacant site: 0.61 0.37 -0.73; H 155: 0.00 0.00 0.00; Ga 20: 0.26 1.09 1.14; In 5: 2.23 -0.88 -1.19; In 9: -1.68 -1.14 0.87; Zn 33: 1.11 1.91 -2.44; O 135: -2.51 0.17 -0.44; O 128: 1.98 0.62 1.66; O 127: -1.17 0.71 2.30; O 130: -0.88 2.02 -2.31; O 109: -0.86 -2.61 -0.47; O 136: -0.38 2.72 0.53; O 123: 2.00 -2.11 0.69; O 72: -0.36 -1.75 2.40; O 122: 2.26 0.65 -3.36; O 141: 2.03 3.12 -1.11; Zn 54: 1.62 -1.25 2.40; In 10: -2.44 2.24 -0.34; Zn 24: 3.61 2.13 -0.58; Zn 49: -0.23 -2.50 -2.68; Zn 37: 0.59 -3.48 0.52; O 115: 1.69 -2.53 -2.57; Ga 16: 0.71 4.01 -0.13; In 11: -1.74 0.65 -3.63; Zn 40: -0.62 -0.42 3.87", "about_this_form": ["In r²SCAN this form's highest filled level lies over the conduction edge or within 0.3 eV of it, so in a larger cell the band may take its electrons.", "Its H is bonded as at charge +1, and metals nearby trap the two further electrons. Except in Ga-rich films with no In, such forms nearly always lie over their site's form at +1 in HSE06, even with the Fermi level at the conduction edge."], "nuclei": [{"nucleus": "²H of atom 155", "is": "an H on metal", "neighbours_(and_how_many_O_each_metal_has)": "Ga at 1.60 Å (3 O), In at 2.21 Å (5 O); nearest O at 2.56 and 2.66 Å", "C_Q_MHz": {"r²SCAN": 0.061, "LAK": 0.064, "HSE06": 0.063}, "η": {"r²SCAN": 0.32, "LAK": 0.32, "HSE06": 0.3}}, {"nucleus": "¹⁷O of atom 127", "is": "the most changed O within 4 Å", "neighbours_(and_how_many_O_each_metal_has)": "Ga at 1.88 Å (3 O), Zn at 1.95 Å (4 O), Zn at 2.01 Å (4 O), In at 2.39 Å (5 O)", "from_the_defect_Å": 2.67, "in_the_perfect_film": "Ga at 1.90 Å (4 O), Zn at 2.00 Å (4 O), Zn at 2.07 Å (4 O), In at 2.26 Å (5 O)", "moved_from_there_Å": 0.33, "in_the_perfect_film_in_r²SCAN": {"C_Q_MHz": -3.37, "η": 0.57}, "C_Q_MHz": {"r²SCAN": -2.24, "LAK": -2.19, "HSE06": -2.28}, "η": {"r²SCAN": 0.18, "LAK": 0.21, "HSE06": 0.14}}, {"nucleus": "⁷¹Ga of atom 20", "is": "the nearest metal to an H on metal", "neighbours": "O at 1.85, 1.86 and 1.88 Å; H at 1.60 Å; nearest metal In at 2.97 Å", "from_the_defect_Å": 1.6, "in_the_perfect_film": "O at 1.85, 1.86, 1.87 and 1.90 Å; nearest metal Zn at 3.07 Å", "moved_from_there_Å": 0.28, "in_the_perfect_film_in_r²SCAN": {"C_Q_MHz": 20.7, "η": 0.57}, "C_Q_MHz": {"r²SCAN": 12.8, "LAK": 12.9, "HSE06": 13.4}, "η": {"r²SCAN": 0.4, "LAK": 0.39, "HSE06": 0.42}}, {"nucleus": "¹¹⁵In of atom 5", "is": "a metal with a share of the trapped electrons", "neighbours": "O at 2.21, 2.26, 2.31 and 2.65 Å; nearest metal Zn at 2.97 Å", "from_the_defect_Å": 2.1, "in_the_perfect_film": "O at 2.09, 2.13, 2.17, 2.17, 2.35 and 2.41 Å; nearest metal Zn at 2.96 Å", "moved_from_there_Å": 0.07, "s_electrons_gained_in_r²SCAN": 0.29, "in_the_perfect_film_in_r²SCAN": {"C_Q_MHz": -114, "η": 0.8}, "C_Q_MHz": {"r²SCAN": -205, "LAK": -219, "HSE06": -231}, "η": {"r²SCAN": 0.86, "LAK": 0.79, "HSE06": 0.79}}], "other_atoms_within_4_Å": {"columns": "the atom (and its neighbours), its distance from the defect in Å, C_Q in MHz in the perfect film in r²SCAN, the same here in r²SCAN, LAK and HSE06, and η here in r²SCAN", "rows": ["In 9 (5 O and 1 H, was 5 O) 2.21 -258 -265 -264 -279 0.15", "Zn 33 (4 O, was 5 O) 2.35 9.5 16.2 16.4 -16.7 0.98", "O 135 (In2Zn) 2.56 4.01 4.25 3.84 4.52 0.48", "O 128 (Ga2Zn) 2.66 -3.62 -3.73 -3.66 -3.86 0.33", "O 130 (In2Zn2) 2.73 3.19 3.60 3.43 3.66 0.57", "O 109 (InZn3) 2.79 0.83 -0.81 -0.63 -0.97 0.71", "O 136 (InGa2) 2.80 5.39 5.49 5.19 5.69 0.36", "O 123 (InGaZn2) 2.99 2.24 -1.85 -1.85 -1.98 0.82", "O 72 (InZn3) 2.99 -2.56 -2.80 -2.70 -2.89 0.75", "O 122 (InGaZn2) 3.11 3.86 4.54 4.31 4.83 0.35", "O 141 (GaZn3) 3.12 -2.78 -2.57 -2.46 -2.66 0.47", "Zn 54 (5 O) 3.15 -11.5 -9.0 -9.0 -9.1 0.89", "In 10 (6 O) 3.33 -164 -238 -237 -251 0.33", "Zn 24 (4 O) 3.49 22.9 -28.0 -28.5 -29.4 0.75", "Zn 49 (4 O) 3.56 27.5 28.6 29.2 29.1 0.36", "Zn 37 (4 O) 3.57 10.1 -9.3 -9.5 -9.6 0.87", "O 115 (InZn3) 3.59 2.57 -2.36 -2.23 -2.42 0.48", "Ga 16 (4 O) 3.69 11.7 11.1 11.1 11.5 0.63", "In 11 (5 O) 3.73 -211 195 193 207 0.94", "Zn 40 (4 O) 3.94 16.2 -14.5 -14.7 -14.9 0.95"]}, "run_times": ["r²SCAN ground state, with core levels and field gradients, in VASP, 2 runs (156 atoms): 605 to 633 s each on 16 vCPUs (AMD EPYC).", "LAK ground state, with core levels and field gradients, in VASP (156 atoms): 755 s on 16 vCPUs (AMD EPYC).", "HSE06 ground state, with core levels and field gradients, in VASP (156 atoms): 3,564 s on 16 vCPUs (AMD EPYC)."]}